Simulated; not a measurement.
{"formula": "CrSnSe3", "space_group": "R-3", "property": "Mössbauer parameters", "of": {"nucleus": "119Sn"}, "method": {"name": "r²SCAN", "program": "dft", "known_error": "In our tests its isomer shifts missed 27 measured ones by 0.12 mm/s on average, and its splittings were typically a quarter off, and too large for tin(II)."}, "notes": ["The parameters are for atoms at rest. Velocities are for the γ ray of 23.87 keV. The splitting has the sign of eQVzz, for the excited level's tabulated quadrupole moment Q of −132 mb (Stone, IAEA, INDC(NDS)-0833, 2021).", "The hyperfine field rests on the calculated magnetic order, leaves out its orbital and dipolar parts, and isn't given as a value. At Sb in Pd₂MnSb it was 15% too large (Phys. Rev. C 13, OSTI 7362589).", "The isomer shift is against CaSnO₃ or SnO₂, from the density at the nucleus by a straight line that is fitted to the measured shifts of 27 sites. How well it ranks similar crystals hasn't been tested.", "Spin–orbit coupling is left out, which can move the gradients at and beside Sn. In our tests it moved some heavy elements' by next to nothing, and Bi's in Bi₂Se₃ by over half.", "The gradients are those of the magnetic state, whose order, uneven filling of the orbitals or slight distortion can give a site a gradient or an asymmetry that the structure's symmetry forbids.", "The remaining notes are on the crystal's structure and ground state.", "Without a U, r²SCAN can turn an insulating sulfide or selenide with moments into a metal, as r²SCAN did GaV₄S₈ in our tests, though most such metals had no gap in HSE06 either.", "r²SCAN can give a metal moments that are too large, or that the real one lacks, and can choose the wrong order."], "values": {"sites": {"Sn": {"isomer_shift_mm_per_s": 2.92, "quadrupole_splitting_mm_per_s": -0.28, "Vzz_1e21_V_per_m2": 3.37, "asymmetry": 0, "Vzz_axis": "along c", "contact_hyperfine_field_T": null}}}, "structure": {"cell": {"a": 6.661, "c": 18.547}, "sites": [["Cr", "6c", 0, 0, 0.1591], ["Sn", "6c", 0, 0, 0.3623], ["Se", "18f", 0.0177, 0.386, 0.4232]], "relaxed_in": "r²SCAN", "starting_structure": "a calculated one from the Alexandria database"}, "ground_state": {"method": "r²SCAN", "program": "dft", "energy_above_hull_meV_per_atom": 87, "magnetic_order": "ferromagnetic"}, "notes_on_the_results": {"notes": ["At Sn the calculation gives a contact hyperfine field of −201.0 T, counted as positive along the crystal's net spin moment.", "By Löwdin's projections, Sn's valence shell holds 1.65 s and 1.85 p electrons, of which the p orbital along the axis of Vzz holds 0.60 electrons, and the two across it 0.62 each on average. These counts move charge from anions to cations, so they compare only between sites with like neighbours, and to about 0.03 electron. In our tests an imbalance of under 0.2 electron followed the gradient poorly. In a few test crystals an s electron was worth about +3.6 mm/s of shift, and a p electron −0.4."]}, "run_times": {"this_property": ["r²SCAN single point with electric field gradients, 2 runs (10 atoms, spin-polarised): 94 s (800 k-points) and 5.5 min (2,000 k-points) on 16 vCPUs (Intel Xeon).", "r²SCAN single point (10 atoms, 8×8×8 k-mesh, spin-polarised): 1.9 min on 16 vCPUs (Intel Xeon).", "Together these used 2.4 vCPU-hours."]}}